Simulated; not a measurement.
{"formula": "PdSe", "space_group": "P4_2/mbc", "property": "relaxed structure and ground state", "method": {"name": "r²SCAN", "program": "VASP 6.6.1", "in_general": "The crystal is relaxed with density functional theory in VASP, a plane-wave PAW code, using r²SCAN, a meta-GGA functional, with spin. DFT starts from a learned potential's guess (PET-MAD or PET-OMat) where that lies near the starting structure, and from the starting structure too where the guess goes far. A few collinear magnetic orders are tried wherever a moment survives, and the relaxation keeps the starting symmetry unless such an order lowers it. All this is at 0 K, for perfectly ordered crystals, without zero-point energy, spin–orbit coupling, a Hubbard U or long-range dispersion forces. VASP gives the energies, forces and stresses, and our own optimiser moves the atoms and the cell, with the stress corrected for the finite cutoff."}, "values": {"volume_Å3_per_atom": 20.09, "density_g_per_cm3": 7.66, "formation_energy_eV_per_atom": -0.39, "cohesive_energy_eV_per_atom": 3.7, "band_gap_eV": 0.35, "least_direct_gap_eV": 0.5, "magnetic_order": "none"}, "structure": {"cell": {"a": 11.688, "c": 7.058}, "sites": [["Pd", "8g", 0.1128, 0.6128, 0.25], ["Pd", "8h", 0.0449, 0.1304, 0], ["Pd", "8h", 0.2315, 0.3579, 0], ["Se", "8g", 0.4035, 0.9035, 0.25], ["Se", "16i", 0.1103, 0.823, 0.2245]], "relaxed_in": "r²SCAN", "starting_structure": "a measured one from the Crystallography Open Database", "before_relaxation": {"space_group": "P4_2/mbc", "cell": {"a": 11.565, "c": 6.998}, "sites": [["Pd", "8g", 0.1126, 0.6126, 0.25], ["Pd", "8h", 0.0451, 0.1307, 0], ["Pd", "8h", 0.2318, 0.3578, 0], ["Se", "8g", 0.4033, 0.9033, 0.25], ["Se", "16i", 0.1101, 0.823, 0.2248]]}}, "measured": ["Measured at 153 K: a = 11.565 Å and c = 6.998 Å (Zeitschrift für Kristallographie - New Crystal Structures 216, 485, 2001; COD 8101145). The relaxed volume is 3.0% larger. In the measured cell, the relaxed fractional coordinates put every atom within 0.01 Å of its measured place."], "notes_on_the_results": {"notes": ["Relaxed PdSe: space group P4_2/mbc, 48 atoms in the primitive cell, 20.09 Å³ per atom, 7.66 g/cm³", "Neighbours: Pd1 has 4 Se (2 at 2.45 and 2 at 2.46 Å) [PdSe₄ square, angles 81 to 94°]. Pd2 has 4 Se (2 at 2.47 and 2 at 2.49 Å) [PdSe₄ square, angles 80 to 102°]. Pd3 has 4 Se (2 at 2.43 and 2 at 2.47 Å) [PdSe₄ square, angles 80 to 93°]. Se1 has 4 Pd (2 at 2.43 and 2 at 2.45 Å). Se2 has 4 Pd (1 at 2.46, 2 at 2.47 and 1 at 2.49 Å). The shortest Pd–Pd distance is 3.22 Å.", "Formation energy: −0.390 eV per atom, from fcc Pd (space group Fm-3m, ferromagnetic in r²SCAN, unlike the real metal; the moments lower it by about 10 meV per atom) and trigonal Se (space group P3_121).", "Magnetism: no moments survive from a start with parallel spins.", "Band gap (r²SCAN): 0.35 eV, indirect, from Γ to a point near k = (0.47, 0, 0.5). The least direct gap is 0.50 eV, at a point near k = (0.42, 0, 0.5). Here k is in the reciprocal axes of the conventional cell."]}, "run_times": {"this_calculation": ["The learned potential PET-MAD, first guess at the structure, which DFT may not use (48 atoms): 14 s on 4 vCPUs (AMD EPYC).", "VASP, r²SCAN single point, 3 runs (48 atoms): from 14 min (24 k-points) to 34 min (32 k-points) on 16 vCPUs, summing to 67 min.", "The learned potential PET-OMat, finite-difference Hessian to precondition DFT's relaxation (48 atoms): 13 s on 4 vCPUs (Intel Xeon).", "VASP, r²SCAN relaxation (48 atoms, 12 k-points, 7 steps): 61 min on 16 vCPUs (AMD EPYC).", "VASP, r²SCAN single point with band energies (48 atoms, 24 k-points, bands at 54 k-points): 74 min on 16 vCPUs (Intel Xeon).", "Together these used 54 vCPU-hours."]}}